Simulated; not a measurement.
{"formula": "Ca2IrPtSn4", "space_group": "Amm2", "property": "Bader charges", "method": {"name": "r²SCAN, with Bader's analysis of the density", "program": "our DFT code", "known_error": "In our tests on over 100 crystals, our DFT code's and VASP's mean charges of an element differed by 0.01 e in the median, and by about 0.3 e at most, in perchlorates, where our DFT code's match a calculation with all the electrons."}, "notes": ["A Bader charge is not an oxidation state: in a salt it's usually smaller, and in an alloy it also counts how the atoms share the space.", "Our own script averages the atoms' charges, and gives any maximum of the density on a bond between two like atoms of a non-metal or metalloid to those atoms.", "Electrons between the atoms, as in an electride, count as an atom's unless the density has a maximum there.", "The values leave out spin–orbit coupling."], "structure": {"cell": {"a": 7.609, "b": 4.348, "c": 10.933}, "sites": [["Ca", "2a", 0, 0, 0], ["Ca", "2b", 0.5, 0, 0.136], ["Ir", "2a", 0, 0, 0.2777], ["Pt", "2b", 0.5, 0, 0.858], ["Sn", "4c", 0.2011, 0, 0.7117], ["Sn", "4c", 0.2931, 0, 0.4241]], "relaxed_in": "r²SCAN", "starting_structure": "a calculated one from the Open Quantum Materials Database"}, "values": {"mean_charges_e": {"Ca": 1.39, "Ir": -1.55, "Pt": -1.54, "Sn": 0.08}, "mean_basin_volumes_Å3": {"Ca": 14.1, "Ir": 26.4, "Pt": 26.7, "Sn": 24.9}}, "ground_state": {"method": "r²SCAN", "program": "our DFT code", "energy_above_hull_meV_per_atom": 1, "magnetic_order": "none"}, "run_times": {"this_property": ["Our DFT code, r²SCAN single point with Bader charges (8 atoms, 540 k-points): 40 s on 4 vCPUs (AMD EPYC)."]}}